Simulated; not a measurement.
{"formula": "Sc3CuZn", "space_group": "Cmcm", "property": "magnetic ground state among collinear orders", "method": {"name": "r²SCAN", "program": "dft", "known_error": "On metals with no moment on V to Ni or in an f shell in our tests, it told rightly whether a magnet has a net moment or is an antiferromagnet in 4 of 7, gave moments to 7 of 18 that have no magnetic order, and made weak magnets' moments several times too large. Its competing phases and elements may have used any of our builds. Put on one zero, their energies agreed within 0.13 meV per atom in nine of ten, but about one magnetic run in fifty ended in another state."}, "notes": ["The moments are spins alone, and a site's is that within a sphere whose radius is about 0.4 of its atom's shortest bond.", "A label such as Sc1 counts that element's sites, in the structure's order.", "r²SCAN can give a metal moments that are too large, or that the real one lacks, and can choose the wrong order."], "caution": "Some of these results are doubtful; see the notes after them.", "values": {"magnetic_order": "antiferromagnetic", "kind_of_order_is_decided_in_this_method": true, "net_moment_μB_per_formula_unit": 0.0, "site_moments_μB": {"Sc1": [0.34, -0.34], "Sc3": [0.34, -0.34]}, "list_of_orders": [{"order": "the ground state's order (spins opposed in none of the Sc1–Sc1 pairs at 3.26 Å, none at 4.66 Å, none of the Sc3–Sc3 pairs at 4.66 Å and all of the Sc1–Sc3 pairs at 6.58 Å)", "energy_meV_per_magnetic_atom": -3.3}, {"order": "spins opposed in none of the Sc1–Sc1 pairs at 3.26 Å and all at 4.66 Å (0.3 μB on only half of the Sc)", "energy_meV_per_magnetic_atom": -1.7}, {"order": "parallel spins", "energy_meV_per_magnetic_atom": 0}]}, "structure": {"cell": {"a": 4.683, "b": 17.528, "c": 4.68}, "sites": [["Sc", "4c", 0, 0.0639, 0.25], ["Sc", "4c", 0, 0.2497, 0.25], ["Sc", "4c", 0, 0.4351, 0.25], ["Cu", "4c", 0, 0.6561, 0.25], ["Zn", "4c", 0, 0.845, 0.25]], "relaxed_in": "r²SCAN", "starting_structure": "a calculated one from the Alexandria database"}, "ground_state": {"method": "r²SCAN", "program": "dft", "energy_above_hull_meV_per_atom": 43}, "notes_on_the_results": {"notes": ["By their coarse meshes of k-points, the list's energies can be several meV off.", "Spins are parallel out to 5.71 Å, and opposed in all of the Sc1–Sc3 pairs at 6.51 Å and in none of the Sc1–Sc1 pairs at 6.62 Å. The spins form (010) layers 2.3 to 6.5 Å apart, two up and two down.", "This is the lowest state found from 21 collinear starts. The list's distances and energies, per magnetic atom, are from rougher runs with fewer k-points, on the structure relaxed from parallel spins. With the two compared states relaxed and with the full k-points, this state lies 8.4 meV per magnetic atom below parallel spins. The list leaves out further states, from +1.3 up. The atoms that count as magnetic here are 2/3 of the Sc."]}}